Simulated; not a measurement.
{"formula": "NaLiB4O7", "space_group": "Fdd2", "property": "second-order optical susceptibility", "method": {"name": "r²SCAN perturbation theory to third order, for the electrons at low frequency with the ions held", "program": "The DFT code, with our own scripts for the figures over directions", "known_error": "In our tests on 17 crystals with gaps over 1.5 eV in r²SCAN, a main entry was typically 15% from the one measured with infrared light and at worst 3 times it, in NaNO₂, and small entries were far rougher."}, "notes": ["The response has local fields but no excitons, and keeps r²SCAN's own gap, which is about 6.7 eV on its k-mesh, though a mesh can miss the band edges.", "d is half of χ⁽²⁾, in Voigt's notation with x, y and z along a, b and c. Symmetry, and Kleinman's at low frequency, gives the entries that aren't listed, and all change sign in the inverted crystal.", "A powder's d is Kurtz and Perry's root mean square over orientations, which ignores phase matching. The largest d is a size, without its sign.", "Miller's ratio is the powder's d over the cube of the mean linear susceptibility.", "The remaining notes are on the crystal's structure and ground state.", "The gap in r²SCAN is typically 20 to 30% too narrow, by our tests."], "structure": {"cell": {"a": 13.223, "b": 14.228, "c": 10.164}, "sites": [["Na", "16b", 0.098, 0.2397, 0], ["Li", "16b", 0.0021, 0.3688, 0.753], ["B", "16b", 0.0349, 0.4235, 0.4691], ["B", "16b", 0.0445, 0.1204, 0.5681], ["B", "16b", 0.0873, 0.4741, 0.9506], ["B", "16b", 0.1226, 0.2939, 0.3366], ["O", "8a", 0, 0, 0.3668], ["O", "8a", 0, 0, 0.8852], ["O", "16b", 0.0394, 0.095, 0.0755], ["O", "16b", 0.0438, 0.3343, 0.3998], ["O", "16b", 0.0553, 0.3941, 0.0369], ["O", "16b", 0.0716, 0.2012, 0.6288], ["O", "16b", 0.1168, 0.0549, 0.5364], ["O", "16b", 0.1179, 0.2046, 0.2847]], "relaxed_in": "r²SCAN", "starting_structure": "a calculated one from the Materials Project"}, "values": {"powder_d_pm_per_V": 0.19, "largest_d_with_pump_and_harmonic_polarised_alike_pm_per_V": 0.35, "light_polarised_for_that_d": "along c", "d_pm_per_V": {"d33": 0.35, "d31": -0.23, "d32": -0.09}, "refractive_indices_for_light_polarised": {"along a": 1.599, "along b": 1.6, "along c": 1.544}, "miller_ratio_pm_per_V": 0.057}, "ground_state": {"method": "r²SCAN", "program": "dft", "energy_above_hull_meV_per_atom": 0, "magnetic_order": "none"}, "run_times": {"this_property": ["r²SCAN DFPT Raman tensors and χ⁽²⁾ with their ground state (52 atoms, 2×2×2 k-mesh, 3×3×3 k-mesh for the density and further k-points of its own for the field's response): 1.8 min on 16 vCPUs (Intel Xeon)."]}}